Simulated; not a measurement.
{"step": "Al(N(CH3)2)* → Al* + N(CH3)2*", "face": "RuAl(110)", "about": "Part of a network of reactions for the thermal atomic layer deposition of RuAl on itself. The slab was cut from the crystal at rev-vdW-DF2's lattice (a = 2.993 Å), and is 6.3 Å thick, with its lowest 50% of atoms held and Al and Ru outermost. In rev-vdW-DF2 its surface energy is 42% above that of the lowest face that was tried, (100), at chemical potentials midway between those of the film's equilibria with its two neighbouring solids. In rev-vdW-DF2's tests of this slab with Cl, CO and an adatom, a finer k-mesh than the energies' moved an energy of adsorption by up to 0.007 eV (0.4%), a wider cell (where the site was the same) by 0.01 eV (0.6%), and more held layers by 0.05 eV (2.7%), where the percentages are of those energies' mean size. The clean slab has no moment in rev-vdW-DF2, but r²SCAN+rVV10 has a magnetic state that is 1 meV an atom lower, which isn't used.", "method": "Plane-wave PAW DFT in our DFT code. rev-vdW-DF2 made the structures and vibrations, from starts that learned potentials proposed, and r²SCAN+rVV10, optB88-vdW and RPBE are single points on those structures. optB88-vdW is close kin to rev-vdW-DF2, so their agreement shows little, and RPBE has no dispersion, so it binds large fragments too weakly. A star marks what is adsorbed. Each fragment is alone in its cell on a clean face, where a film that grows is crowded and rough. Energies are electronic, with no zero-point energy unless they say so. The slab is Al32Ru32, with its lowest 32 atoms held, in a cell of 1.01 nm² by 25 Å, with a dipole correction. Its k-mesh is 2×2 shifted for structures and 3×3 for energies, which are extrapolated from a Gaussian smearing of 0.2 eV. Each energy had a search for lower electronic states. rev-vdW-DF2's also tested for a magnet, and the other methods have spin only where it found one. Wavenumbers are with the slab held still, so by the reduced mass the stretch of a bond to one of its atoms is too low, by up to about half where that atom is much the lighter. Reactants and products are each at their lowest found, and apart, from runs that aren't among those timed here. Atoms count as bonded within 1.22 times the sum of their covalent radii plus 0.1 Å, and hollows of different stacking aren't told apart.", "search": "The learned potential PET-MAD began 18 scans and 40 guesses with the bonds half made, and refined the lowest, which it also tried at 24 other places. Another learned potential climbed from 32 copies of the lowest tops. DFT tried 2 of the lowest paths, and a lower one may exist. Moves between sites and conformers are taken to be faster than the step. One calculator jumped between all these structures, which is the likely cause of any warning on its trajectory's energy.", "known_errors": ["Against 15 barriers of small molecules on Ru, Rh, Ir and NiAl, derived from measurements (three are those of functionals that match molecular beams, one of them RPBE), the mean absolute error was 0.41 eV (46% of the mean size) in rev-vdW-DF2, 0.50 (55%) in r²SCAN+rVV10, 0.35 (39%) in optB88-vdW and 0.16 (18%) in RPBE. On average rev-vdW-DF2 put the 7 from the gas 0.56 eV (77%) too low, the 5 splittings on the surface 0.29 eV (31%) too low and the 3 recombinations 0.28 eV (22%) too high. In rev-vdW-DF2, 29 differences between them of over 0.2 eV (0.87 on average) were 58% off, and 86% had the right sign. So rev-vdW-DF2 missed our pass mark (0.2 eV and 25%, with differences under 50% off and 85% right in sign). RPBE met it. Trends between faces are barely tested. No measured case had a halogen, a precursor or a large ligand, or was on Mo or a silicide.", "In all 26 whole reactions that were checked against tabulated enthalpies (of metal halides, carbonyls and RuO₄), all four methods put the way from the gaseous precursor to the film too far uphill, by a mean 1.6 to 1.9 eV a molecule (47% to 57% of the mean size). Their spread doesn't show this error, and how it's shared among the steps is unknown.", "A random 162 steps were searched again on PET-MAD alone, about three times as hard and from another seed. In rev-vdW-DF2 its top was over 0.1 eV lower (about 14% of a typical barrier) in 24, and that much higher in 11. Only 10 of the lower ones were converged saddles that lead to the products, and those were at most 0.5 eV lower.", "As a test of the program alone, VASP made r²SCAN+rVV10 single points on the same structures for 1099 steps of smaller fragments without spin. Its barriers differed from our DFT code's by a mean 0.004 eV (0.6% of their mean size), and by at most 0.03."], "outcome": "The top is a saddle that was converged on DFT's forces, with a negative curvature along its mode. DFT relaxations from its two sides gave the structures before and after it. Those could stop at 0.05 eV/Å, so either may be a shelf and no true minimum.", "top_above_the_reactants_eV": {"rev-vdW-DF2": 0.77, "r²SCAN+rVV10": 0.84, "optB88-vdW": 0.81, "RPBE": 1.43, "range": "0.66 eV, 69% of their mean size (0.07 eV without RPBE)"}, "reaction_energy_eV": {"rev-vdW-DF2": 0.35, "r²SCAN+rVV10": 0.4, "optB88-vdW": 0.4, "RPBE": 1.04, "range": "0.69 eV, 126% of their mean size (0.05 eV without RPBE)", "signs": "agree"}, "rates": {"about": "By transition-state theory, at kT/h over the highest in free energy of the top and the two sides, with no tunnelling, diffusion or count of equivalent paths. Where two fragments meet, a constant is per site, and is to be multiplied by both coverages. The adsorbate's atoms vibrate harmonically on a rigid slab, with imaginary modes and those under 50 cm⁻¹ raised to that, which understates the entropy of what is loosely bound.", "°C": [200, 300, 400], "forward": {"rev-vdW-DF2_zero_point_change_to_the_top_eV": -0.04, "rev-vdW-DF2_prefactor_over_the_top_at_300_°C_per_s": "1.6e+11", "log10_rate_constant_per_s": {"rev-vdW-DF2": [3.4, 4.8, 5.7], "r²SCAN+rVV10": [2.7, 4.2, 5.2], "optB88-vdW": [3.0, 4.4, 5.4], "RPBE": [-3.6, -1.0, 0.8], "range": [7.0, 5.8, 4.9], "range_without_RPBE": [0.7, 0.6, 0.5]}}, "backward": {"rev-vdW-DF2_zero_point_change_to_the_top_eV": -0.02, "rev-vdW-DF2_prefactor_over_the_top_at_300_°C_per_s": "4.1e+12", "log10_rate_constant_per_s": {"rev-vdW-DF2": [8.3, 9.0, 9.6], "r²SCAN+rVV10": [8.1, 8.9, 9.4], "optB88-vdW": [8.4, 9.1, 9.7], "RPBE": [8.6, 9.3, 9.8], "range": [0.5, 0.4, 0.4], "range_without_RPBE": [0.3, 0.2, 0.3]}}}, "in_rev-vdW-DF2": {"apart": {"Al(N(CH3)2)*": "Al to 2 Al and 2 Ru", "Al*": "Al to 2 Al and 2 Ru", "N(CH3)2*": "H to 1 Ru; N to 1 Al and 1 Ru"}, "along_the_path": {"before": {"eV_against_the_top_on_the_structures_mesh": -0.78, "parting_Al1–N6_Å": 1.79, "bonded": "Al to 2 Al and 2 Ru"}, "top": {"eV_against_the_top_on_the_structures_mesh": 0.0, "parting_Al1–N6_Å": 2.34, "bonded": "Al to 2 Al and 2 Ru; N to 1 Al"}, "after": {"eV_against_the_top_on_the_structures_mesh": -0.39, "parting_Al1–N6_Å": 3.36, "bonded": "Al to 2 Al and 2 Ru; H to 1 Ru; N to 1 Al and 1 Ru"}}, "at_the_top": {"bonds_to_the_slab_Å": {"Al1–Ru(s)": [2.44, 2.46], "Al1–Al(s)": [2.56, 3.06], "N6–Al(s)": [2.08]}, "own_bonds_Å": {"Al1–N6": 2.34, "C2–N6": 1.47, "N6–C7": 1.48}, "bader_charge_e": 0.41, "bader_charges_e": {"Al1": 1.16, "C2": 0.28, "N6": -1.32, "C7": 0.28}, "work_function_eV": {"clean": 4.91, "with_it": 4.2}, "d_band_centre_of_the_bonded_atoms_when_clean_eV": -0.83, "largest_move_of_a_slab_atom_Å": 0.09, "wavenumbers_cm-1": "196i 101 125 161 185 212 230 257 304 307 364 453 857 992 1054 1074 1105 1165 1331 1384 1402 1420 1436 1445 2599 2862 2870 2932 2976 2987", "structure_Å": "Al1 0.00 0.00 1.84; C2 2.94 -1.20 2.57; H3 3.51 -0.51 1.88; H4 2.77 -0.59 3.48; H5 3.58 -2.05 2.84; N6 1.66 -1.63 1.97; C7 1.03 -2.59 2.91; H8 1.64 -3.51 3.01; H9 0.93 -2.13 3.91; H10 0.03 -2.87 2.56; Al(s) -1.99 1.43 0.01; Al(s) 1.43 -1.05 -0.02; Ru(s) 0.63 1.50 0.02; Ru(s) -1.23 -1.06 -0.01"}}, "run_times": ["a search for a fragment's poses with the learned potential PET-MAD (74 atoms): 401 s on 16 vCPUs (AMD EPYC).", "a search for a step's saddles with the learned potential PET-MAD (74 atoms): 410 s on 16 vCPUs (AMD EPYC).", "rev-vdW-DF2 search for a saddle and its ends in our DFT code, with the learned potential PET-MAD choosing the steps (74 atoms): 501 s on 16 vCPUs (AMD EPYC).", "rev-vdW-DF2 relaxation of a slab in our DFT code (64 atoms): 22 s on 16 vCPUs (AMD EPYC).", "rev-vdW-DF2 single point on a slab in our DFT code, with a search for lower electronic states, 3 runs (64 to 74 atoms): 15 to 615 s each on 16 vCPUs (AMD EPYC, Intel Xeon).", "r²SCAN+rVV10 single point on a slab in our DFT code, with a search for lower electronic states, 2 runs (64 to 74 atoms): 202 to 240 s each on 16 vCPUs (Intel Xeon).", "optB88-vdW single point on a slab in our DFT code, with a search for lower electronic states, 2 runs (64 to 74 atoms): 29 to 87 s each on 16 vCPUs (AMD EPYC, Intel Xeon).", "RPBE single point on a slab in our DFT code, with a search for lower electronic states, 2 runs (64 to 74 atoms): 23 to 24 s each on 16 vCPUs (AMD EPYC).", "searches for saddles and their ends with a learned potential, and not DFT (74 atoms): 11 s on one shared H100.", "rev-vdW-DF2 force constants of an adsorbate by finite differences in our DFT code, 2 runs (74 atoms): 334 to 439 s each on 16 vCPUs (AMD EPYC)."]}